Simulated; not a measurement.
{"formula": "La2Pt4Ga3Ge", "space_group": "P-4m2", "property": "Bader charges", "method": {"name": "r²SCAN, with Bader's analysis of the density", "program": "our DFT code", "known_error": "In our tests on over 100 crystals, our DFT code's and VASP's mean charges of an element differed by 0.01 e in the median, and by about 0.3 e at most, in perchlorates, where our DFT code's match a calculation with all the electrons."}, "notes": ["Sites are numbered by element in the order of the structure's list, and are given only where an element's atoms differ by 0.05 e or more.", "A Bader charge is not an oxidation state: in a salt it's usually smaller, and in an alloy it also counts how the atoms share the space.", "Our own script averages the atoms' charges, and gives any maximum of the density on a bond between two like atoms of a non-metal or metalloid to those atoms.", "Electrons between the atoms, as in an electride, count as an atom's unless the density has a maximum there.", "The values leave out spin–orbit coupling."], "values": {"mean_charges_e": {"La": 1.68, "Pt": -1.24, "Ga": 0.47, "Ge": 0.2}, "charges_of_unlike_sites_e": {"Pt1": -1.03, "Pt2": -1.03, "Pt3": -1.45}, "mean_basin_volumes_Å3": {"La": 21.1, "Pt": 23.9, "Ga": 13.8, "Ge": 15.9}}, "structure": {"cell": {"a": 4.39, "c": 10.123}, "sites": [["La", "2g", 0, 0.5, 0.2546], ["Pt", "1a", 0, 0, 0], ["Pt", "1b", 0.5, 0.5, 0], ["Pt", "2g", 0, 0.5, 0.6261], ["Ga", "1c", 0.5, 0.5, 0.5], ["Ga", "2g", 0, 0.5, 0.8731], ["Ge", "1d", 0, 0, 0.5]], "relaxed_in": "r²SCAN", "starting_structure": "a calculated one from the Alexandria database"}, "ground_state": {"method": "r²SCAN", "program": "our DFT code", "energy_above_hull_meV_per_atom": 0, "magnetic_order": "none"}, "run_times": {"this_property": ["Our DFT code, r²SCAN single point with Bader charges (10 atoms, 432 k-points): 48 s on 4 vCPUs (AMD EPYC)."]}}